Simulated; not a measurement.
{"formula": "RbTlUBr6", "space_group": "P-31c", "property": "effective masses", "method": {"name": "r²SCAN+U without spin–orbit coupling or phonons, as the bare bands' conductivity masses, averaged over each edge's carriers at 300 K", "program": "The DFT code and BoltzTraP2 26.3.1"}, "notes": ["A carrier's mass is the harmonic mean over directions.", "The distance to the next band is the least at one k-point, among the states within 0.1 eV of the edge.", "A density-of-states mass is that of one band with both spins which would hold as many carriers.", "The moments are held in their order, which a real crystal may have lost at 300 K. Another order, even of nearly the same energy, can halve or double a heavy mass.", "Values are capped at 50 mₑ. A heavier mass is only rough, and the interpolation's noise can make it far too light.", "These masses can depend strongly on the U, and with the same U two codes differed by a quarter in one of our tests. Real carriers in such a crystal may hop as small polarons, which are left out.", "In reality an actinide's 5f bands are much changed by spin–orbit coupling and by correlation, which are left out, so the figures for any edge that is made of them are only a rough guide.", "Coordinates of k are in the reciprocal axes of the conventional cell.", "The remaining notes are on the crystal's structure and ground state.", "The ground state's moments on uranium are the spins alone, without the orbital moments that spin–orbit coupling brings. The real moments on uranium, and their order, may be quite different, or they may vanish.", "In our tests on UO₂, CeO₂ and CeF₃, the gap in r²SCAN+U was about 1 to 3 eV too narrow (against the measured gaps in Chen and Kaltsoyannis, J. Phys. Chem. C 126, 11426, 2022; Lukens et al., Chemical Science, 2023; and Itoh et al., Journal of Luminescence, 2009).", "With spin–orbit coupling a gap in r²SCAN+U is usually too narrow, so it needn't be nearer the real one than the gap without.", "r²SCAN+U can choose the wrong magnetic order, or give one to a crystal that really has none."], "caution": "Some of these results are doubtful; see the notes after them.", "structure": {"cell": {"a": 8.11, "c": 13.522}, "sites": [["Rb", "2b", 0, 0, 0], ["Tl", "2c", "1/3", "2/3", 0.25], ["U", "2d", "2/3", "1/3", 0.25], ["Br", "12i", 0.0484, 0.3905, 0.6299]], "relaxed_in": "r²SCAN+U (U = 1 eV on uranium)", "starting_structure": "a calculated one from the Alexandria database"}, "values": {"electron_mass_mₑ": "over 50", "electron_masses_by_direction_mₑ": {"in the ab plane": "over 50", "along c": "over 50"}, "electron_density_of_states_mass_mₑ": 15, "effective_density_of_conduction_states_at_300_K_per_cm3": 1.5e+21, "conduction_bottom_at": "near k = (0.32, 0.32, 0.05)", "distance_to_the_next_conduction_band_of_its_spin_eV": 0.0, "distance_to_the_conduction_bottom_of_the_other_spin_eV": 0.98, "hole_mass_mₑ": 6.4, "hole_masses_by_direction_mₑ": {"in the ab plane": 4.5, "along c": "over 50"}, "hole_density_of_states_mass_mₑ": 3.8, "effective_density_of_valence_states_at_300_K_per_cm3": 1.9e+20, "valence_top_at": "Γ", "distance_to_the_next_valence_band_of_its_spin_eV": 0.0, "distance_to_the_valence_top_of_the_other_spin_eV": 0.67}, "ground_state": {"method": "r²SCAN+U", "program": "dft", "energy_above_hull_meV_per_atom": 29, "magnetic_order": "ferromagnetic", "kind_of_order_is_decided_in_this_method": false}, "notes_on_the_results": {"notes": ["Electrons, whose edge lies at a point near k = (0.32, 0.32, 0.05): 120 mₑ in the ab plane and 72 along c, with a harmonic mean of 100. Their density-of-states mass, that of one band with both spins which would hold as many carriers as all their valleys do, is 15.3 mₑ. At the edge's own wavevector, the next band of its spin lies 0.04 eV higher. Among the states within 0.1 eV of the edge, that vertical distance falls to zero. The other spin's edge lies about 0.98 eV higher.", "Holes, whose edge lies at Γ: 4.46 mₑ in the ab plane and 52 along c, with a harmonic mean of 6.42. Their density-of-states mass, that of one band with both spins which would hold as many carriers as all their valleys do, is 3.79 mₑ. At the edge's own wavevector, the next band of its spin lies 0.04 eV lower. Among the states within 0.1 eV of the edge, that vertical distance falls to zero. The other spin's edge lies about 0.67 eV lower.", "The gap of these bands, 1.70 eV, is well under HSE06's, 2.96, so their edges may be other states than the real ones, or have other shapes.", "A check of the slopes at some points suggests that the interpolation makes the electrons about 8% too heavy.", "The remaining notes are on the crystal's structure and ground state.", "The magnetic order is undecided, since the lowest states are too close to rank with confidence. The spins lie 8.1 Å or more apart and hardly couple, so they would be paramagnetic at all but the lowest temperatures."], "on_the_method": {"known_error": "We have no test on magnets or on bands as narrow as its electrons' and holes', whose masses depend strongly on the functional and the U, and whose real carriers often hop as small polarons."}}, "run_times": {"this_property": ["r²SCAN+U single point with band energies, 5 runs (18 atoms, 75 k-points, spin-polarised): from 48 s (bands at 1 k-point) to 6.6 min (bands at 320 k-points) on 16 vCPUs, summing to 12 min.", "BoltzTraP2, band interpolation and Boltzmann transport (18 atoms, 8 bands, 57 irreducible k-points): 3 s on 4 vCPUs (AMD EPYC).", "Together these used 3.1 vCPU-hours."]}}